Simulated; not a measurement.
{"formula": "Y5Sb4P", "space_group": "I4/mmm", "property": "Mössbauer parameters", "of": {"nucleus": "121Sb"}, "method": {"name": "r²SCAN+rVV10", "program": "dft", "known_error": "In our tests its isomer shifts missed 16 measured ones by 0.5 mm/s on average, and its quadrupole couplings missed 83 measured ones of various elements, three of them Sb's, by 10% in the median."}, "notes": ["The parameters are for atoms at rest. Velocities are for the γ ray of 37.13 keV. The coupling is eQVzz, for the ground level's tabulated quadrupole moment Q of −543 mb (Stone, IAEA, INDC(NDS)-0833, 2021). A site's number counts its element's sites in the structure's order.", "The isomer shift is against InSb, from the density at the nucleus by a straight line that is fitted to the measured shifts of 16 sites. In our tests that line put InSb itself at +0.47 mm/s, and not at zero. How well it ranks similar crystals hasn't been tested.", "Spin–orbit coupling is left out, which can move the gradients at and beside Sb. In our tests it moved some heavy elements' by next to nothing, and Bi's in Bi₂Se₃ by over half."], "values": {"sites": {"Sb1": {"isomer_shift_mm_per_s": 1.45, "quadrupole_coupling_mm_per_s": 0.55, "Vzz_1e21_V_per_m2": -1.25, "asymmetry": 0, "Vzz_axis": "along c (towards a neighbouring Y)"}, "Sb2": {"isomer_shift_mm_per_s": 1.42, "quadrupole_coupling_mm_per_s": -1.33, "Vzz_1e21_V_per_m2": 3.02, "asymmetry": 0, "Vzz_axis": "along c (towards a neighbouring Y)"}}, "mean_isomer_shift_mm_per_s": 1.43}, "structure": {"cell": {"a": 4.31, "c": 30.385}, "sites": [["Y", "2a", 0, 0, 0], ["Y", "4e", 0, 0, 0.2004], ["Y", "4e", 0, 0, 0.407], ["Sb", "4e", 0, 0, 0.0991], ["Sb", "4e", 0, 0, 0.3025], ["P", "2b", 0, 0, 0.5]], "relaxed_in": "r²SCAN+rVV10", "starting_structure": "a calculated one from the Alexandria database"}, "ground_state": {"method": "r²SCAN+rVV10", "program": "dft", "energy_above_hull_meV_per_atom": 45, "magnetic_order": "none"}, "notes_on_the_results": {"notes": ["By Löwdin's projections, Sb1's valence shell holds 1.51 s and 3.99 p electrons, of which the p orbital along the axis of Vzz holds 1.34 electrons, and the two across it 1.33 each on average; Sb2's valence shell holds 1.53 s and 4.00 p electrons, of which the p orbital along the axis of Vzz holds 1.33 electrons, and the two across it 1.33 each on average. These counts move charge from anions to cations, so they compare only between sites with like neighbours, and to about 0.03 electron. In our tests an imbalance of under 0.2 electron followed the gradient poorly. In a few test crystals an s electron was worth about −19 mm/s of shift, and a p electron +1."]}, "run_times": {"this_property": ["r²SCAN+rVV10 single point with electric field gradients, 2 runs (10 atoms): 8 s (675 k-points) and 17 s (1,600 k-points) on 16 vCPUs (AMD EPYC).", "r²SCAN+rVV10 single point (10 atoms, 324 k-points): 30 s on 4 vCPUs (AMD EPYC).", "Together these used 8.7 vCPU-minutes."]}}